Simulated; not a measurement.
{"formula": "HfZr2In3", "space_group": "Cmmm", "property": "electric field gradients and quadrupole couplings", "method": {"name": "r²SCAN", "program": "dft", "known_error": "In our tests on 74 crystals, 83 quadrupole couplings of various elements lay typically 10% from the measured ones, and within 25% four times in five, though small ones can be far off."}, "notes": ["The gradients are for atoms at rest. Vzz is the tensor's principal value of largest size. A coupling is the size of eQVzz/h, for the isotope's tabulated quadrupole moment Q (Stone, IAEA, INDC(NDS)-0833, 2021). A site's number counts its element's sites in the structure's order.", "Spin–orbit coupling is left out, which can move the gradients at and beside Hf and In. In our tests it moved some heavy elements' by next to nothing, and Bi's in Bi₂Se₃ by over half."], "caution": "Some of these results are doubtful; see the notes after them.", "structure": {"cell": {"a": 4.427, "b": 13.294, "c": 4.431}, "sites": [["Hf", "2a", 0, 0, 0], ["Zr", "4i", 0, 0.3346, 0], ["In", "2c", 0.5, 0, 0.5], ["In", "4j", 0, 0.166, 0.5]], "relaxed_in": "r²SCAN", "starting_structure": "a calculated one from the Alexandria database"}, "values": {"sites": {"Hf": {"Vzz_1e21_V_per_m2": 14.8, "asymmetry": 0.09, "isotope": "177Hf", "quadrupole_coupling_size_MHz": 1203, "highest_NQR_line_MHz": 258}, "Zr": {"Vzz_1e21_V_per_m2": 5.42, "asymmetry": 0.06, "isotope": "91Zr", "quadrupole_coupling_size_MHz": 23.1, "highest_NQR_line_MHz": 6.91}, "In1": {"Vzz_1e21_V_per_m2": -14.4, "asymmetry": 0.03, "Vzz_axis": "along c", "isotope": "115In", "quadrupole_coupling_size_MHz": 269, "highest_NQR_line_MHz": 44.9}, "In2": {"Vzz_1e21_V_per_m2": -14.5, "asymmetry": 0.02, "Vzz_axis": "along c", "isotope": "115In", "quadrupole_coupling_size_MHz": 271, "highest_NQR_line_MHz": 45.2}}}, "ground_state": {"method": "r²SCAN", "program": "dft", "energy_above_hull_meV_per_atom": 0, "magnetic_order": "none"}, "notes_on_the_results": {"notes": ["By Löwdin's projections, In1's p orbital along the axis of Vzz holds 0.96 electrons, and the two across it 0.72 each on average; In2's p orbital along the axis of Vzz holds 0.96 electrons, and the two across it 0.72 each on average. These counts move charge from anions to cations, so they compare only between sites with like neighbours, and to about 0.03 electron. In our tests such counts followed large changes of a gradient, but not always those of about 10%.", "At Hf and Zr, a coarser mesh of k-points may change the gradient by up to a quarter, or by 0.04 × 10²¹ V/m² where it is small."]}, "run_times": {"this_property": ["r²SCAN single point with electric field gradients, 2 runs (6 atoms): 11 s (1,536 k-points) and 27 s (3,300 k-points) on 16 vCPUs (AMD EPYC).", "r²SCAN single point (6 atoms, 672 k-points): 23 s on 4 vCPUs (AMD EPYC).", "Together these used 12 vCPU-minutes."]}}